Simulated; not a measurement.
{"formula": "RbLiPdF6", "space_group": "P312", "property": "spin–orbit splittings at the band edges", "method": {"name": "r²SCAN with spin–orbit coupling", "program": "dft", "known_error": "In our tests on 11 semiconductors with no atom heavier than tellurium, r²SCAN's split-off energies were typically 5% under the measured ones (in Carrier and Wei, arXiv:cond-mat/0403409), while its gaps are usually too narrow, and its spin splittings have had only one test against measurement (Sakano et al., arXiv:1205.3005)."}, "notes": ["The bands, and so the gap, were made self-consistent with spin–orbit coupling, with no atom moved.", "Coordinates of k are in the reciprocal axes of the conventional cell.", "The remaining notes are on the crystal's structure and ground state.", "In our tests on compounds of Rh, Ir, Pd, Pt or Au with oxygen or a halogen, the gap in r²SCAN was typically 30 to 50% narrower than HSE06's, which may itself be too wide."], "values": {"r²SCAN_gap_without_the_coupling_eV": 2.81, "r²SCAN_gap_with_the_coupling_eV": 2.75, "valence_top_at": "near k = (0.67, −0.33, 0.17)", "conduction_bottom_at": "near k = (0.67, −0.33, 0.08)", "valence_spin_splitting_meV": 49, "conduction_spin_splitting_meV": 6}, "structure": {"cell": {"a": 5.202, "c": 6.21}, "sites": [["Rb", "1a", 0, 0, 0], ["Li", "1d", "1/3", "2/3", 0.5], ["Pd", "1f", "2/3", "1/3", 0.5], ["F", "6l", 0.3729, 0.0182, 0.6737]], "relaxed_in": "r²SCAN", "starting_structure": "a calculated one from the Alexandria database"}, "ground_state": {"method": "r²SCAN", "program": "dft", "energy_above_hull_meV_per_atom": 23, "magnetic_order": "none"}, "notes_on_the_results": {"notes": ["Without the coupling, neither edge is a threefold level that lies clear of the other bands, so no split-off energy is given.", "Spins at the valence edge: the band's two branches lie 49 meV apart, with their spins along [0 0 1]. The edge is a valley away from the k-points at which time reversal makes them meet, so it has no linear coefficient. Of such points the band comes nearest to the edge at M, 14 meV lower, near which its branches part by 2αk, with α of 0.10 eV Å along [0 3 1] and next to nothing across it.", "Spins at the conduction edge: the band's two branches lie 5.7 meV apart. The edge is a valley away from the k-points at which time reversal makes them meet, so it has no linear coefficient."]}, "run_times": {"this_property": ["r²SCAN+SOC single point with band energies (9 atoms, 81 k-points, with a search for the band edges over many further k-points): 8 s on 16 vCPUs (AMD EPYC)."]}}